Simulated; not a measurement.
{"formula": "K2AgSb", "space_group": "Cmcm", "property": "electric field gradients and quadrupole couplings", "method": {"name": "r²SCAN+rVV10", "program": "our DFT code", "known_error": "In our tests on 74 crystals, 83 quadrupole couplings of various elements lay typically 10% from the measured ones, and within 25% four times in five, though small ones can be far off."}, "notes": ["The gradients are for atoms at rest. Vzz is the tensor's principal value of largest size. A coupling is the size of eQVzz/h, for the isotope's tabulated quadrupole moment Q (Stone, IAEA, INDC(NDS)-0833, 2021).", "Spin–orbit coupling is left out, which can move the gradients at and beside Sb. In our tests it moved some heavy elements' by next to nothing, and Bi's in Bi₂Se₃ by over half.", "The remaining notes are on the crystal's structure and ground state.", "The gap in r²SCAN+rVV10 is typically 20 to 30% too narrow, by our tests."], "structure": {"cell": {"a": 10.384, "b": 8.283, "c": 6.199}, "sites": [["K", "8g", 0.1719, 0.3526, 0.25], ["Ag", "4a", 0, 0, 0], ["Sb", "4c", 0, 0.7338, 0.25]], "relaxed_in": "r²SCAN+rVV10", "starting_structure": "a measured one from the Crystallography Open Database"}, "values": {"sites": {"K": {"Vzz_1e21_V_per_m2": -1.0, "asymmetry": 0.56, "isotope": "39K", "quadrupole_coupling_size_MHz": 1.46, "highest_NQR_line_MHz": 0.768}, "Ag": {"Vzz_1e21_V_per_m2": -18.6, "asymmetry": 0.17}, "Sb": {"Vzz_1e21_V_per_m2": -9.27, "asymmetry": 0.77, "Vzz_axis": "along a", "isotope": "121Sb", "quadrupole_coupling_size_MHz": 122, "highest_NQR_line_MHz": 33.4}}}, "ground_state": {"method": "r²SCAN+rVV10", "program": "our DFT code", "energy_above_hull_meV_per_atom": 0, "magnetic_order": "none"}, "repeats": [{"of": "a calculation of field gradients", "report": ["Electric field gradients at Sb, by VASP in r²SCAN+rVV10, for the crystal at rest. Vzz is the tensor's principal value of largest size, in 10²¹ V/m², and η its asymmetry. C_Q is the size of eQVzz/h, for ¹²¹Sb, which has spin 5/2 and Q = −543 mb. Every atom is held where it was in our DFT code's calculation of the field gradients.", "Sb: Vzz = −8.94 along a and η = 0.76, so ¹²¹Sb has C_Q = 117 MHz and its highest NQR line at 32.3 MHz.", "Vzz at other sites: K −0.98, Ag −18.7.", "Spin–orbit coupling is left out, which can move the gradients at and beside Sb.", "In our tests in r²SCAN, gradients of over 10²¹ V/m² differed between the two codes by 2.5% in the median, and by 14% or more at one site in ten.", "The number of sites follows from the structure, which the repeat holds, so it isn't checked."]}], "notes_on_the_results": {"notes": ["By Löwdin's projections, Sb's p orbital along the axis of Vzz holds 1.63 electrons, and the two across it 1.46 each on average. These counts move charge from anions to cations, so they compare only between sites with like neighbours, and to about 0.03 electron. In our tests an imbalance of under 0.2 electron followed the gradient poorly.", "The remaining notes are on the crystal's structure and ground state.", "The crystal's relaxation began in space group C222_1 with 8 atoms in the primitive cell, and ended within 0.03 Å of the higher symmetry of space group Cmcm."]}, "run_times": {"this_property": ["Our DFT code, r²SCAN+rVV10 single point with electric field gradients (8 atoms, 144 k-points): 15 s on 4 vCPUs (AMD EPYC).", "Our DFT code, r²SCAN+rVV10 single point (8 atoms, 144 k-points): 21 s on 4 vCPUs (AMD EPYC).", "Together these used 2.4 vCPU-minutes."]}}